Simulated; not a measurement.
{"formula": "UAs2", "space_group": "P4/nmm", "property": "relaxed structure and ground state", "method": {"name": "r²SCAN+D4", "program": "dft", "in_general": "The crystal is relaxed with density functional theory in a plane-wave PAW code, using r²SCAN+D4, with spin. That is r²SCAN, a meta-GGA functional, with the D4 correction for dispersion forces. DFT starts from a learned potential's guess (PET-MAD or PET-OMat) where that lies near the starting structure, and from the starting structure too where the guess goes far. A few collinear magnetic orders are tried wherever a moment survives, and the relaxation keeps the starting symmetry unless such an order lowers it. All this is at 0 K, for perfectly ordered crystals, without zero-point energy, spin–orbit coupling or a Hubbard U. D4 adds an attraction between pairs of atoms, whose strength goes by their elements, their numbers of neighbours and their estimated charges, and a term for triples. For many elements the pairs' strength can change abruptly with the number of neighbours, which put steps of up to 40 meV per atom in the energies of their measured crystals as we scaled the cells. Such steps turned up with Be, Na, Mg, K, Ca, Cr, Mn, Fe, Co, Ni, Rb, Sr, Tc, Ru, Pd, In, Sn, Cs, Ba, Eu, Re, Os, Tl and Pb, though seldom with some of them. Smaller ones, of up to about 7 meV per atom, also turned up with some of the other elements, most often Mo and W.", "caveats": ["The moments on uranium are the spins alone, without the orbital moment, which opposes the spin and is usually as large or larger. The real moments on uranium, and their order, may be quite different, and in many such metals they vanish.", "Spin–orbit coupling, which is left out, splits the 5f bands of uranium, and DFT can miss strong correlation in them, so the real states at the Fermi level may be quite different.", "In our tests, r²SCAN's volumes for metals with moments on uranium ran from 4% too small to 7% too large."]}, "notes": ["A partly filled 5f shell has several states in r²SCAN, and a calculation can end in one that is up to 0.1 eV per atom above the lowest, with another gap and another ranking of the magnetic orders. In our tests, r²SCAN's volumes for metals with moments on uranium ran from 4% too small to 7% too large.", "The moments on uranium are the spins alone, without the orbital moment, which opposes the spin and is usually as large or larger. The real moments on uranium, and their order, may be quite different, and in many such metals they vanish.", "Uranium has no stable isotope, so this crystal is radioactive."], "caution": "Some of these results are doubtful; see the notes after them.", "structure": {"origin_choice": 2, "cell": {"a": 3.973, "c": 8.214}, "sites": [["U", "2c", 0.25, 0.25, 0.2821], ["As", "2a", 0.75, 0.25, 0], ["As", "2c", 0.25, 0.25, 0.6389]], "relaxed_in": "r²SCAN+D4", "starting_structure": "a measured one from the Crystallography Open Database", "before_relaxation": {"space_group": "P4/nmm", "origin_choice": 2, "cell": {"a": 3.954, "c": 8.116}, "sites": [["U", "2c", 0.25, 0.25, 0.2827], ["As", "2a", 0.75, 0.25, 0], ["As", "2c", 0.25, 0.25, 0.641]]}}, "values": {"volume_Å3_per_atom": 21.61, "density_g_per_cm3": 9.94, "formation_energy_eV_per_atom": -0.894, "band_gap_eV": 0.0, "magnetic_order": "antiferromagnetic", "net_spin_moment_μB_per_formula_unit": 0.0, "largest_atomic_spin_moment_μB": 1.88}, "measured": ["Measured at an unlisted temperature: a = 3.954 Å and c = 8.116 Å (Journal de Physique (Paris) 26, 561, 1965; COD 1541347). The relaxed volume is 2.2% larger. In the measured cell, the relaxed fractional coordinates put every atom within 0.02 Å of its measured place."], "notes_on_the_results": {"notes": ["Relaxed UAs₂: space group P4/nmm, 6 atoms in the primitive cell, 21.61 Å³ per atom, 9.94 g/cm³", "Neighbours: U has 9 As (4 at 2.88, 1 at 2.93 and 4 at 3.05 Å). As1 has 4 As at 2.81 Å and 4 U at 3.05 Å. As2 has 5 U (4 at 2.88 and 1 at 2.93 Å). The shortest U–U distance is 3.97 Å.", "Formation energy: −0.894 eV per atom, from α-U (space group Cmcm) and grey As (space group R-3m).", "Magnetism: antiferromagnetic, with no net moment. Spins are opposed in half of the U–U pairs at 3.97 Å and in half at 4.55 Å. The spins form (100) layers 2.0 Å apart, two up and two down. The moments within atomic spheres, whose radii are about 0.4 of each atom's shortest bond and so grow with it, are U ±1.88 μB.", "This is the lowest state found from seven collinear starts. On the structure to which parallel spins first relaxed, rougher runs with fewer k-points give the states these energies in meV per U, by the share of U–U pairs that are opposed: this order (half at 3.96 Å, half at 4.56 Å and half at 5.44 Å), −81; none at 3.96 Å, all at 4.56 Å and none at 5.44 Å, −5.9; parallel, 0; none at 3.96 Å, none at 4.56 Å and all at 5.44 Å, +2.9; all at 3.96 Å, half at 4.56 Å and half at 5.44 Å, +13.9. With each relaxed and with the full k-points, this state lies 26 meV per U below parallel spins. The list leaves out further states, from +5.6 up.", "The fillings of the 5f orbitals in these states weren't compared, so some of the difference between them may not be a coupling of the spins. A test from parallel spins can end in the filling that they have here, and so can't rule that out.", "Parallel spins gain 71 meV per U by a distortion that changes the crystal's symmetry, to which an opposed order led, and the comparison allows for that. Much of that gain may come from another filling of the f orbitals, and not from the atoms' moves.", "This order strains the crystal by up to 1.4% and shifts atoms by up to 0.04 Å, which is averaged out in the structure above.", "The list is from before parallel spins gained 71 meV per U, so its differences hold much of that gain, and aren't couplings of the spins.", "Band gap (r²SCAN+D4): none, so it is a metal. The density of states at the Fermi level, averaged over about 0.1 eV, is 0.46 per eV per atom. Spin–orbit coupling, which is left out, splits the 5f bands of uranium, and DFT can miss strong correlation in them, so the real states at the Fermi level may be quite different."]}, "run_times": {"this_calculation": ["r²SCAN+D4 single point, 11 runs: from 9 s (6 atoms, 294 k-points, light settings) to 74 s (6 atoms, 648 k-points, spin-polarised) on 4 vCPUs (AMD EPYC), summing to 5.9 min.", "r²SCAN+D4 single point, 5 runs (12 atoms, spin-polarised): from 41 s to 3.4 min (both of those: 192 k-points, light settings) on 16 vCPUs, summing to 8.5 min.", "r²SCAN+D4 relaxation, 4 runs (spin-polarised): from 46 s (6 atoms, 294 k-points, 6 steps) to 7.5 min (12 atoms, 168 k-points, 8 steps) on 16 vCPUs, summing to 15 min.", "r²SCAN+D4 single point with band energies (12 atoms, 324 k-points, bands at 222 k-points, spin-polarised): 2.2 min on 16 vCPUs (Intel Xeon).", "Together these used 7.2 vCPU-hours."]}}